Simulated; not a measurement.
{"formula": "Ag5AuZn6", "space_group": "Cmmm", "property": "orbital make-up of the electronic states", "method": {"name": "r²SCAN, with Löwdin's projections of the states", "program": "our DFT code", "known_error": "In our tests on 61 crystals, our DFT code and VASP agreed within 0.05 eV on a centre and 1 point on a share nine times in ten, but another choice of orbitals often changes a share by 10 to 60% of itself, and typically moves a centre by 0.1 eV, or by 0.3 for an early metal's d and 0.7 for a metal's p."}, "notes": ["Our DFT code projects the states on free atoms' orbitals, made orthogonal by Löwdin's method, and our own script averages over energy, so counts and shares are approximate.", "A shell's centre is the mean energy of the middle 80% of its filled states, over all its element's atoms, and its marks are the means around their 10% and 90% points. Its count includes its share of the bonds, so a formally empty shell has one too.", "In our tests against measurement (in arXiv:1505.05245 and arXiv:2007.11150), r²SCAN put the d states of Zn and Cd 1.6 to 3.2 eV too high.", "Energies are from the Fermi level, and states are counted down to −12 eV, or −17 for Zn 3d. A shell may have gaps between its marks, so its centre is a mean and needn't be a level. Weight in a distant band can pull a mark far out, and the centre too.", "Densities of states are of both spins, and are converged to about 5%, except beside narrow peaks and in dips. Those at the Fermi level are averaged over about 0.1 eV, so beside a steep edge they take in its tail.", "These states are calculated without spin–orbit coupling, which would split Au 5d."], "caution": "Some of these results are doubtful; see the notes after them.", "values": {"filled_shells": {"Ag 4d": {"electrons_per_atom": 9.9, "centre_eV": -5.43, "lower_mark_eV": -7.0, "upper_mark_eV": -4.4}, "Au 5d": {"electrons_per_atom": 9.8, "centre_eV": -5.19, "lower_mark_eV": -7.2, "upper_mark_eV": -4.0}, "Zn 3d": {"electrons_per_atom": 10.0, "centre_eV": -7.88, "lower_mark_eV": -8.2, "upper_mark_eV": -6.9}}, "states_at_the_fermi_level_per_eV_per_atom": 0.23, "mean_states_per_eV_per_atom_in_ranges_from_the_fermi_level": {"−1.5 to 0 eV": 0.27, "−0.3 to 0 eV": 0.23, "0 to 0.3 eV": 0.23, "0 to 1.5 eV": 0.2}, "shares_at_the_fermi_level_percent": {"Ag 4d": 6, "Au 5d": 2, "Zn 3d": 1, "the rest": 91}, "states_at_the_fermi_level_per_eV_per_atom_of_its_element": {"Ag 4d": 0.033, "Au 5d": 0.055, "Zn 3d": 0.004}}, "structure": {"cell": {"a": 4.368, "b": 13.113, "c": 6.499}, "sites": [["Ag", "2a", 0, 0, 0], ["Ag", "4i", 0, 0.3334, 0], ["Ag", "4j", 0, 0.3296, 0.5], ["Au", "2d", 0, 0, 0.5], ["Zn", "4l", 0, 0.5, 0.2545], ["Zn", "8n", 0, 0.1651, 0.2494]], "relaxed_in": "r²SCAN", "starting_structure": "a calculated one from the Alexandria database"}, "ground_state": {"method": "r²SCAN", "program": "our DFT code", "energy_above_hull_meV_per_atom": 15, "magnetic_order": "none"}, "notes_on_the_results": {"notes": ["Within 1.5 eV of the Fermi level the density of states, per eV and atom and averaged over about 0.1 eV, is highest (0.30) at −1.45 eV. Within 1.5 eV of the Fermi level it is lowest (0.16) at the upper end of that range.", "The rest of the states lies in shells that aren't named, such as most elements' outer s, or in no orbital, as between the atoms. At the Fermi level it is so large that the named shells are a poor description. Most metals' empty p shells aren't projected on, so their neighbours' counts and shares take in part of that weight."]}, "run_times": {"this_property": ["Our DFT code, r²SCAN single point with density of states (12 atoms, 486 k-points, 2,560-point k-mesh for the density of states): 73 s on 16 vCPUs (Intel Xeon)."]}}